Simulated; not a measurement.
{"formula": "HfNb4Mo5", "space_group": "P4/mmm", "property": "relaxed structure and formation energy", "method": {"name": "r²SCAN", "program": "dft", "known_error": "On alloys and other crystals with few anions or none in our tests, it missed measured formation enthalpies by 0.05 eV per atom and volumes by 1.5% on average. Its competing phases and elements may have used any of our builds. Put on one zero, their energies agreed within 0.13 meV per atom in nine of ten, but about one magnetic run in fifty ended in another state."}, "notes": ["A learned potential took the relaxation's first steps, and DFT finished it. No distortion of lower symmetry was looked for, except any that an order of spins or orbitals brings, so the crystal may be unstable against one.", "The values with spin–orbit coupling rest on a further run, with no atom moved. All the others leave it out.", "The hull is built from a list of measured and predicted phases of these elements, in the same method. Most of those were relaxed by a learned potential and then loosely by DFT, which in a few left the potential's cell as it was.", "In our tests the cohesive energies of 22 transition metals missed by 0.4 eV per atom on average, and a compound carries its elements' errors in proportion.", "The states at the Fermi level are averaged over about 0.1 eV.", "A label such as Nb1 counts that element's sites, in the structure's order.", "The formation energy is relative to hcp Hf, bcc Nb and bcc Mo.", "Our list of phases has no other structure of this formula, so none was compared."], "values": {"formation_energy_eV_per_atom": -0.094, "energy_above_hull_meV_per_atom": 42, "cohesive_energy_eV_per_atom": 6.12, "band_gap_eV": 0.0, "states_at_fermi_level_per_eV_per_atom": 0.79, "unenhanced_sommerfeld_coefficient_mJ_per_K2_per_mol_of_atoms": 1.86, "density_g_per_cm3": 10.09, "volume_Å3_per_atom": 16.95, "magnetic_order": "none", "formation_energy_with_spin_orbit_eV_per_atom": -0.096, "band_gap_with_spin_orbit_eV": 0.0, "states_at_fermi_level_with_spin_orbit_per_eV_per_atom": 0.78, "dimensions_of_bonding": 3, "is_polar": false, "nearest_neighbours_Å": {"Nb–Mo": 2.76, "Hf–Mo": 2.87}, "neighbours": {"Hf": "8 Mo at 2.87 Å, 4 Hf at 3.23 Å and 2 Nb at 3.29 Å", "Nb1": "8 Mo (4 at 2.76 and 4 at 2.80 Å), 5 Nb (1 at 3.22 and 4 at 3.23 Å) and 1 Hf at 3.29 Å", "Nb2": "8 Mo at 2.79 Å and 6 Nb (1 at 3.20, 1 at 3.22 and 4 at 3.23 Å)", "Mo1": "8 Nb at 2.79 Å and 6 Mo (2 at 3.20 and 4 at 3.23 Å)", "Mo2": "4 Nb at 2.76 Å, 4 Hf at 2.87 Å and 5 Mo (1 at 3.17 and 4 at 3.23 Å)", "Mo3": "8 Nb (4 at 2.79 and 4 at 2.80 Å) and 6 Mo (1 at 3.17, 1 at 3.20 and 4 at 3.23 Å)"}, "lowest_mixture_of_other_formulas": [{"formula": "Nb5Mo4", "space_group": "P-3m1", "share_of_atoms": 0.7, "formation_energy_eV_per_atom": -0.125, "structure_is_by_analogy": true}, {"formula": "HfMo2", "space_group": "Fd-3m", "share_of_atoms": 0.233, "formation_energy_eV_per_atom": -0.166, "structure_is_from": "the Materials Project"}, {"formula": "Hf2NbMo3", "space_group": "R-3m", "share_of_atoms": 0.067, "formation_energy_eV_per_atom": -0.143, "structure_is_by_analogy": true}], "energy_above_that_mixture_meV_per_atom": 42}, "structure": {"cell": {"a": 3.232, "c": 16.225}, "sites": [["Hf", "1a", 0, 0, 0], ["Nb", "2g", 0, 0, 0.2027], ["Nb", "2g", 0, 0, 0.4013], ["Mo", "1d", 0.5, 0.5, 0.5], ["Mo", "2h", 0.5, 0.5, 0.1071], ["Mo", "2h", 0.5, 0.5, 0.3027]], "relaxed_in": "r²SCAN", "before_relaxation": {"source": "a calculated one from the Alexandria database", "space_group": "P4/mmm", "cell": {"a": 3.242, "c": 16.316}, "sites": [["Hf", "1a", 0, 0, 0], ["Nb", "2g", 0, 0, 0.2028], ["Nb", "2g", 0, 0, 0.4013], ["Mo", "1d", 0.5, 0.5, 0.5], ["Mo", "2h", 0.5, 0.5, 0.1065], ["Mo", "2h", 0.5, 0.5, 0.3026]]}}, "notes_on_the_results": {"notes": ["No lower state came from starting with parallel or opposed spins."]}, "run_times": {"relaxation_and_ground_state": ["The learned potential PET-MAD, first guess at the structure, which DFT may not use (10 atoms): 14 s on 4 vCPUs (AMD EPYC).", "r²SCAN single point, 16 runs (10 atoms): from 12 s (50 k-points, spin-polarised) to 28 s (256 k-points, spin-polarised, light settings) on 4 vCPUs (AMD EPYC), summing to 5.1 min.", "r²SCAN single point, 4 runs (20 atoms, 128 k-points, spin-polarised, light settings): 13 to 19 s each on 16 vCPUs (AMD EPYC), summing to 61 s.", "r²SCAN relaxation, 2 runs (10 atoms): 11 s (256 k-points, 5 steps) and 12 s (484 k-points, 4 steps) on 16 vCPUs (AMD EPYC).", "r²SCAN single point with band energies (10 atoms, 288 k-points, bands at 145 k-points): 10 s on 16 vCPUs (AMD EPYC).", "r²SCAN single point with density of states (10 atoms, 100 k-points, 800-point k-mesh for the density of states): 18 s on 4 vCPUs (AMD EPYC).", "r²SCAN+SOC single point with density of states (10 atoms, 100 k-points, 800-point k-mesh for the density of states): 24 s on 16 vCPUs (AMD EPYC).", "Together these used 54 vCPU-minutes."]}}